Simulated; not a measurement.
{"formula": "PdPt5Sn2", "space_group": "Pbam", "property": "orbital make-up of the electronic states", "method": {"name": "r²SCAN, with Löwdin's projections of the states", "program": "our DFT code", "known_error": "In our tests on 61 crystals, our DFT code and VASP agreed within 0.05 eV on a centre and 1 point on a share nine times in ten, but another choice of orbitals often changes a share by 10 to 60% of itself, and typically moves a centre by 0.1 eV, or by 0.3 for an early metal's d and 0.7 for a metal's p."}, "notes": ["Our DFT code projects the states on free atoms' orbitals, made orthogonal by Löwdin's method, and our own script averages over energy, so counts and shares are approximate.", "A shell's centre is the mean energy of the middle 80% of its filled states, over all its element's atoms, and its marks are the means around their 10% and 90% points. Its count includes its share of the bonds, so a formally empty shell has one too.", "Energies are from the Fermi level, and states are counted down to −12 eV, or −17 for Sn 5s and Sn 5p. A shell may have gaps between its marks, so its centre is a mean and needn't be a level. Weight in a distant band can pull a mark far out, and the centre too.", "Densities of states are of both spins, and are converged to about 5%, except beside narrow peaks and in dips. Those at the Fermi level are averaged over about 0.1 eV, so beside a steep edge they take in its tail.", "The rest of the states lies in shells that aren't named, such as most elements' outer s, or in no orbital, as between the atoms. Most metals' empty p shells aren't projected on, so their neighbours' counts and shares take in part of that weight.", "These states are calculated without spin–orbit coupling, which would split Pt 5d and Sn 5p."], "values": {"filled_shells": {"Pd 4d": {"electrons_per_atom": 9.3, "centre_eV": -3.15, "lower_mark_eV": -5.5, "upper_mark_eV": -1.3}, "Pt 5d": {"electrons_per_atom": 9.1, "centre_eV": -3.41, "lower_mark_eV": -5.8, "upper_mark_eV": -1.2}, "Sn 5s": {"electrons_per_atom": 1.4, "centre_eV": -8.15, "lower_mark_eV": -10.6, "upper_mark_eV": -1.2}, "Sn 5p": {"electrons_per_atom": 2.4, "centre_eV": -5.3, "lower_mark_eV": -7.6, "upper_mark_eV": -2.2}}, "states_at_the_fermi_level_per_eV_per_atom": 0.28, "mean_states_per_eV_per_atom_in_ranges_from_the_fermi_level": {"−1.5 to 0 eV": 0.73, "−0.3 to 0 eV": 0.35, "0 to 0.3 eV": 0.17, "0 to 1.5 eV": 0.4}, "shares_at_the_fermi_level_percent": {"Pt 5d": 81, "Pd 4d": 11, "Sn 5p": 6, "the rest": 2}, "states_at_the_fermi_level_per_eV_per_atom_of_its_element": {"Pd 4d": 0.24, "Pt 5d": 0.36, "Sn 5s": 0.001, "Sn 5p": 0.067}}, "structure": {"cell": {"a": 5.688, "b": 11.374, "c": 4.017}, "sites": [["Pd", "2a", 0, 0, 0], ["Pt", "2c", 0, 0.5, 0], ["Pt", "4g", 0.0029, 0.2505, 0], ["Pt", "4h", 0.2477, 0.625, 0.5], ["Sn", "4h", 0.2462, 0.8759, 0.5]], "relaxed_in": "r²SCAN", "starting_structure": "a calculated one from the Alexandria database"}, "ground_state": {"method": "r²SCAN", "program": "our DFT code", "energy_above_hull_meV_per_atom": 0, "magnetic_order": "none"}, "notes_on_the_results": {"notes": ["Within 1.5 eV of the Fermi level the density of states, per eV and atom and averaged over about 0.1 eV, is highest (1.41) at −1.45 eV. It stays above half of that from −2.98 to −0.93 eV, which reaches beyond those 1.5 eV. Within 1.5 eV of the Fermi level it is lowest (0.13) at +0.25 eV."]}, "run_times": {"this_property": ["Our DFT code, r²SCAN single point with density of states (16 atoms, 162 k-points, 1,152-point k-mesh for the density of states): 49 s on 16 vCPUs (AMD EPYC)."]}}